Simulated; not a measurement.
{"formula": "MnV4S8", "space_group": "C2/m", "property": "electric field gradients and quadrupole couplings", "method": {"name": "r²SCAN", "program": "dft", "known_error": "In our tests on 74 crystals, none a known magnet or with a U, 83 quadrupole couplings lay typically 10% from the measured ones, but small ones can be far off, and in four salts with nearly degenerate d orbitals Fe's Mössbauer splittings were mostly 1.6 to 3 times too large."}, "notes": ["The gradients are for atoms at rest. Vzz is the tensor's principal value of largest size. A coupling is the size of eQVzz/h, for the isotope's tabulated quadrupole moment Q (Stone, IAEA, INDC(NDS)-0833, 2021). A site's number counts its element's sites in the structure's order.", "The remaining notes are on the crystal's structure and ground state.", "r²SCAN can choose the wrong magnetic order, or give one to a crystal that really has none."], "caution": "Some of these results are doubtful; see the notes after them.", "structure": {"cell": {"a": 11.725, "b": 6.782, "c": 8.154, "beta": 134.43}, "sites": [["Mn", "2a", 0, 0, 0], ["V", "4h", 0, 0.2792, 0.5], ["V", "4i", 0.2751, 0, 0.0394], ["S", "4i", 0.0107, 0, 0.3178], ["S", "4i", 0.4487, 0, 0.6604], ["S", "8j", 0.2174, 0.2514, 0.1724]], "relaxed_in": "r²SCAN", "starting_structure": "a calculated one from the Alexandria database"}, "values": {"sites": {"Mn": {"Vzz_1e21_V_per_m2": -2.09, "asymmetry": 0.67, "isotope": "55Mn", "quadrupole_coupling_size_MHz": 16.7, "highest_NQR_line_MHz": 4.66}, "V1": {"Vzz_1e21_V_per_m2": 2.55, "asymmetry": 0.92, "Vzz_axis": "at 64° to its shortest bond (to S)", "isotope": "51V", "quadrupole_coupling_size_MHz": 3.2, "highest_NQR_line_MHz": 0.624}, "V2": {"Vzz_1e21_V_per_m2": -4.66, "asymmetry": 0.47, "isotope": "51V", "quadrupole_coupling_size_MHz": 5.86, "highest_NQR_line_MHz": 1.23}, "S1": {"Vzz_1e21_V_per_m2": 2.96, "asymmetry": 0.53, "isotope": "33S", "quadrupole_coupling_size_MHz": 4.97, "highest_NQR_line_MHz": 2.6}, "S2": {"Vzz_1e21_V_per_m2": -3.71, "asymmetry": 0.03, "isotope": "33S", "quadrupole_coupling_size_MHz": 6.22, "highest_NQR_line_MHz": 3.11}, "S3": {"Vzz_1e21_V_per_m2": 3.48, "asymmetry": 0.31, "isotope": "33S", "quadrupole_coupling_size_MHz": 5.84, "highest_NQR_line_MHz": 2.97}}}, "ground_state": {"method": "r²SCAN", "program": "dft", "energy_above_hull_meV_per_atom": 6, "magnetic_order": "antiferromagnetic"}, "notes_on_the_results": {"notes": ["By Löwdin's projections, V1's d orbitals hold 3.71 electrons, and dxy + dx²−y² − (dxz + dyz)/2 − dz² is +0.13, with z along the axis of Vzz; V2's d orbitals hold 3.68 electrons, and dxy + dx²−y² − (dxz + dyz)/2 − dz² is −0.30, with z along the axis of Vzz. These counts move charge from anions to cations, so they compare only between sites with like neighbours, and to about 0.03 electron. A positive imbalance makes Vzz more positive, but uneven p orbitals, which aren't counted, often outweigh it.", "The gradients are those of the magnetic state, whose order, uneven filling of the orbitals or slight distortion can give a site a gradient or an asymmetry that the structure's symmetry forbids. Where it makes a site's atoms differ, the largest is given. Vzz runs from −4.66 to −3.88 at V2, from +2.17 to +2.96 at S1 and from +2.17 to +3.48 at S3. An NQR line leaves out the hyperfine field of that order, which would split it.", "Where the asymmetry is near 1, Vzz's sign and axis say little.", "The remaining notes are on the crystal's structure and ground state.", "The crystal lies 6 meV per atom above another structure of this formula, one built by analogy in space group P-1.", "In its magnetic order, a distortion shifts atoms by up to 0.04 Å, which is averaged out in the structure that is given.", "Calculated moments can open a gap as narrow as this crystal's in one that is really a metal, as r²SCAN's do in TaSe₂, though a real gap may also be wider."]}, "run_times": {"this_property": ["r²SCAN single point with electric field gradients (26 atoms, 180 k-points, spin-polarised): 93 s on 16 vCPUs (Intel Xeon).", "r²SCAN single point (26 atoms, 180 k-points, spin-polarised): 84 s on 16 vCPUs (Intel Xeon).", "Together these used 47 vCPU-minutes."]}}